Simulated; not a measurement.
{"formula": "La2Pd3CuGa4", "space_group": "P-4m2", "property": "orbital make-up of the electronic states", "method": {"name": "r²SCAN, with Löwdin's projections of the states", "program": "our DFT code", "known_error": "In our tests on 61 crystals, our DFT code and VASP agreed within 0.05 eV on a centre and 1 point on a share nine times in ten, but another choice of orbitals often changes a share by 10 to 60% of itself, and typically moves a centre by 0.1 eV, or by 0.3 for an early metal's d and 0.7 for a metal's p."}, "notes": ["Our DFT code projects the states on free atoms' orbitals, made orthogonal by Löwdin's method, and our own script averages over energy, so counts and shares are approximate.", "A shell's centre is the mean energy of the middle 80% of its filled states, over all its element's atoms, and its marks are the means around their 10% and 90% points. Its count includes its share of the bonds, so a formally empty shell has one too.", "Energies are from the Fermi level, and states are counted down to −12 eV, or −17 for La 5d, Ga 4s and Ga 4p. A shell may have gaps between its marks, so its centre is a mean and needn't be a level. Weight in a distant band can pull a mark far out, and the centre too.", "Densities of states are of both spins, and are converged to about 5%, except beside narrow peaks and in dips. Those at the Fermi level are averaged over about 0.1 eV, so beside a steep edge they take in its tail.", "The rest of the states lies in shells that aren't named, such as most elements' outer s, or in no orbital, as between the atoms. Most metals' empty p shells aren't projected on, so their neighbours' counts and shares take in part of that weight.", "The d shell of La is wide enough to take in part of the neighbours' states, so its weight in the filled states and at the Fermi level can be too high.", "The f shell of La is empty in the free atom, so its count is mixed in from other states, and its weight in the filled states and at the Fermi level depends much on the projection."], "structure": {"cell": {"a": 4.4, "c": 10.001}, "sites": [["La", "2g", 0, 0.5, 0.2474], ["Pd", "1a", 0, 0, 0], ["Pd", "2g", 0, 0.5, 0.6296], ["Cu", "1b", 0.5, 0.5, 0], ["Ga", "1c", 0.5, 0.5, 0.5], ["Ga", "1d", 0, 0, 0.5], ["Ga", "2g", 0, 0.5, 0.8795]], "relaxed_in": "r²SCAN", "starting_structure": "a calculated one from the Alexandria database"}, "values": {"filled_shells": {"La 5d": {"electrons_per_atom": 2.0, "centre_eV": -2.42, "lower_mark_eV": -6.7, "upper_mark_eV": -0.2}, "La 4f": {"electrons_per_atom": 0.2, "centre_eV": -1.79, "lower_mark_eV": -4.7, "upper_mark_eV": -0.2}, "Pd 4d": {"electrons_per_atom": 9.2, "centre_eV": -3.49, "lower_mark_eV": -4.7, "upper_mark_eV": -2.2}, "Cu 3d": {"electrons_per_atom": 9.7, "centre_eV": -3.14, "lower_mark_eV": -3.9, "upper_mark_eV": -2.5}, "Ga 4s": {"electrons_per_atom": 1.2, "centre_eV": -6.49, "lower_mark_eV": -8.3, "upper_mark_eV": -1.6}, "Ga 4p": {"electrons_per_atom": 2.1, "centre_eV": -2.57, "lower_mark_eV": -5.6, "upper_mark_eV": -0.3}}, "states_at_the_fermi_level_per_eV_per_atom": 0.63, "mean_states_per_eV_per_atom_in_ranges_from_the_fermi_level": {"−1.5 to 0 eV": 0.52, "−0.3 to 0 eV": 0.61, "0 to 0.3 eV": 0.63, "0 to 1.5 eV": 0.48}, "shares_at_the_fermi_level_percent": {"Ga 4p": 43, "La 5d": 31, "Pd 4d": 11, "Ga 4s": 3, "La 4f": 3, "Cu 3d": 2, "the rest": 7}, "states_at_the_fermi_level_per_eV_per_atom_of_its_element": {"La 5d": 0.99, "La 4f": 0.094, "Pd 4d": 0.23, "Cu 3d": 0.14, "Ga 4s": 0.053, "Ga 4p": 0.68}}, "ground_state": {"method": "r²SCAN", "program": "our DFT code", "energy_above_hull_meV_per_atom": 13, "magnetic_order": "none"}, "notes_on_the_results": {"notes": ["Within 1.5 eV of the Fermi level the density of states, per eV and atom and averaged over about 0.1 eV, is highest (0.66) at +0.05 eV. Within 1.5 eV of the Fermi level it is lowest (0.36) at +1.30 eV."]}, "run_times": {"this_property": ["Our DFT code, r²SCAN single point with density of states (10 atoms, 256 k-points, 1,575-point k-mesh for the density of states): 41 s on 16 vCPUs (AMD EPYC)."]}}